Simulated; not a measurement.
{"material": "amorphous Zr₇₆Sc₂₄ oxide", "family": "amorphous high-κ oxides", "design": {"base": "Zr", "second": "Sc", "second_percent": 24, "third": null, "third_percent": 0, "fourth": null, "fourth_percent": 0, "nitrogen": 0}, "nominal_atomic_percent": {"O": 65.28, "Sc": 8.33, "Zr": 26.39}, "method": "One cell of this glass, which learned potentials quenched from the melt and DFT then relaxed. One cell's values scatter about the glass's. Springs kept the hot anions from pairing. So fast a quench leaves more disorder than a real glass has, and the composition may really crystallise or unmix. VASP then calculated the cells in r²SCAN+rVV10 at one k-point, without spin. A cell counts as relaxed if no force is over 0.15 eV/Å. A learned potential proposes how the ions follow a strain or a field, and directions in which it slides are pinned. That can leave one cell's modulus a fifth too high. The moduli are Voigt's averages, an upper bound. Neighbours are counted within 1.32 times the cation's usual distance to its three nearest anions, and their means are over the cations. The mean bond length averages each kind of bond's median. The formation energy is from the elements' crystals and molecules, whose runs had their own cutoff and k-meshes, with no correction. The electrons' responses are plain r²SCAN's. The spectrum is of independent electrons on a finer mesh, with the empty bands raised by HSE06's shift. Tauc's line is fitted where α is 30,000 to 200,000 per cm, and no gap is given where it ends well below the cells' lowest transitions. The index is at 633 nm, from ε∞ in a finite field, with that spectrum's dispersion.", "check_against_measurements": {"summary": "Against measurements on dense films and bulk glasses of oxides and oxynitrides, this method's mean error, and its root-mean-square error in a change, were: density 1% low and 5% (45 cases); Young's modulus 18% low and 21% (29 cases); index 1% high and 3% (34 cases); dielectric constant κ 3% low and 37% (76 cases); Tauc gap 13% low and 23% (31 cases, and 1 with no value). Over amorphous materials of all sorts, they were 1% high and 2% for 50 bond lengths, and 1% high and 13% for 53 coordination numbers. No formation energy or thermal conductivity was compared.", "properties": {"density": {"bar": "met", "least_change_taken_as_resolved": "12%"}, "Young's modulus": {"bar": "missed, with an error in a change of 21% (23% among films), against a bar of 11% and 64% for predicting no change", "least_change_taken_as_resolved": "26%"}, "refractive index": {"bar": "missed, with an error in a change of 4.1% among films, against a bar of 3.5% and 19% for predicting no change", "least_change_taken_as_resolved": "7%"}, "dielectric constant κ": {"bar": "missed, with an error in a change of 37% (45% among films), against a bar of 15% and 90% for predicting no change", "least_change_taken_as_resolved": "57%"}, "Tauc gap": {"bar": "missed, with an error in a change of 23%, against a bar of 9% and 39% for predicting no change", "least_change_taken_as_resolved": "26%"}, "mean bond length": {"bar": "missed, with an error in a change of 2.7% among films, against a bar of 2% and 22% for predicting no change", "least_change_taken_as_resolved": "4%"}, "mean coordination number": {"bar": "missed, with an error in a change of 13% (15% among films), against a bar of 10% and 69% for predicting no change", "least_change_taken_as_resolved": "17%"}}}, "known_limit": "In the comparison with measurements, five of nine films with much La or Zr had a calculated κ of 1.6 to 1.8 times the measured one, though two of LaLuO₃ had a third too little. So a rise in κ that comes from adding either may not be real.", "atoms_in_the_cell": {"O": 64, "Sc": 8, "Zr": 26}, "density_g_per_cm3": 5.074, "youngs_modulus_gpa": 139.192, "mean_coordination": 6.206, "mean_bond_length_angstrom": 2.11, "formation_energy_ev_per_atom": -3.698, "static_dielectric_constant": 22.237, "refractive_index": 2.156, "tauc_gap_ev": 5.196, "bulk_modulus_gpa": 115.698, "shear_modulus_gpa": 53.557, "electronic_dielectric_constant": 4.491, "hse06_gap_between_levels_at_gamma_ev": 5.123, "failures": [], "structure_from_the_learned_potential": {"cubic_cell_side_angstrom": 10.717, "positions_angstrom": {"O": [[0.654, 7.773, 8.304], [3.675, 1.464, 6.448], [5.637, 7.084, 9.865], [3.296, 9.722, 5.512], [5.687, 5.232, 1.509], [6.229, 1.578, 8.593], [6.303, 4.758, 4.687], [7.462, 7.224, 1.395], [3.469, 6.885, 0.71], [4.3, 6.419, 3.785], [8.632, 6.626, 9.7], [9.112, 1.886, 4.708], [8.037, 3.973, 9.654], [7.946, 3.758, 6.561], [2.992, 9.713, 0.253], [8.479, 4.768, 1.309], [8.936, 5.045, 3.917], [2.464, 10.051, 7.882], [2.038, 8.719, 3.199], [6.436, 0.314, 2.728], [0.136, 10.187, 5.677], [8.538, 9.344, 4.475], [10.282, 5.438, 7.779], [2.885, 4.497, 5.748], [1.745, 5.548, 3.0], [10.673, 7.227, 5.59], [5.073, 8.62, 2.138], [2.564, 5.124, 8.225], [8.623, 9.551, 1.544], [0.187, 10.359, 2.87], [9.961, 7.374, 2.701], [1.248, 2.103, 7.278], [3.338, 7.859, 9.055], [7.018, 3.115, 2.758], [3.602, 1.393, 1.043], [2.958, 7.179, 5.998], [5.82, 10.056, 10.076], [0.44, 4.654, 5.467], [10.7, 6.063, 0.522], [3.524, 3.495, 2.912], [5.046, 3.906, 7.003], [6.945, 0.946, 5.768], [8.702, 1.234, 10.182], [5.55, 9.685, 7.044], [3.002, 4.439, 0.307], [8.148, 6.772, 6.707], [5.694, 9.247, 4.563], [0.301, 3.256, 9.965], [1.029, 1.251, 1.264], [3.822, 0.157, 3.317], [9.013, 9.186, 9.703], [0.519, 0.242, 9.536], [5.26, 2.211, 4.448], [9.143, 1.557, 1.888], [3.322, 2.292, 9.265], [6.044, 2.167, 0.561], [0.31, 3.46, 2.801], [5.525, 4.63, 9.437], [8.929, 1.108, 7.655], [0.422, 9.001, 0.545], [8.222, 9.328, 7.21], [7.082, 7.282, 4.04], [1.569, 1.691, 4.466], [5.409, 7.077, 6.668]], "Sc": [[10.438, 1.799, 8.667], [10.498, 1.579, 3.336], [9.35, 7.803, 8.083], [2.107, 2.644, 0.16], [9.981, 4.954, 9.708], [7.676, 10.642, 8.843], [8.88, 0.228, 5.894], [4.848, 1.119, 10.055]], "Zr": [[9.217, 5.257, 5.933], [5.098, 1.802, 2.442], [3.804, 5.797, 9.691], [3.106, 3.107, 7.478], [10.498, 5.393, 2.417], [7.241, 2.744, 4.757], [2.258, 10.529, 2.03], [7.95, 2.726, 0.881], [4.703, 8.57, 0.166], [5.047, 0.388, 5.325], [9.995, 0.107, 0.636], [3.879, 8.619, 7.224], [1.876, 3.668, 4.127], [6.968, 8.289, 5.959], [7.085, 9.117, 2.807], [3.61, 5.386, 2.075], [3.85, 8.438, 3.877], [1.527, 9.147, 9.498], [4.703, 5.502, 5.639], [9.365, 7.825, 0.605], [6.943, 5.725, 10.574], [7.142, 5.581, 2.973], [6.664, 3.404, 8.165], [1.343, 6.085, 6.677], [10.555, 8.713, 4.113], [1.818, 0.443, 6.198]]}}, "structure_relaxed_by_dft": {"cubic_cell_side_angstrom": 10.711, "positions_angstrom": {"O": [[0.654, 7.768, 8.305], [3.693, 1.452, 6.429], [5.64, 7.069, 9.855], [3.299, 9.714, 5.51], [5.68, 5.23, 1.476], [6.186, 1.563, 8.606], [6.325, 4.769, 4.69], [7.45, 7.218, 1.388], [3.467, 6.881, 0.695], [4.334, 6.399, 3.772], [8.648, 6.632, 9.683], [9.098, 1.89, 4.693], [8.066, 3.958, 9.638], [7.949, 3.769, 6.537], [3.004, 9.724, 0.238], [8.466, 4.773, 1.297], [8.937, 5.037, 3.901], [2.474, 10.048, 7.877], [2.004, 8.705, 3.209], [6.394, 0.327, 2.935], [0.127, 10.199, 5.68], [8.516, 9.339, 4.51], [10.308, 5.406, 7.746], [2.9, 4.477, 5.734], [1.764, 5.55, 2.995], [10.691, 7.227, 5.577], [5.057, 8.624, 2.148], [2.598, 5.13, 8.192], [8.593, 9.554, 1.571], [0.166, 10.362, 2.869], [9.941, 7.379, 2.706], [1.256, 2.096, 7.27], [3.353, 7.862, 9.052], [6.986, 3.14, 2.74], [3.57, 1.396, 1.047], [2.991, 7.18, 5.954], [5.818, 10.044, 10.077], [0.455, 4.66, 5.42], [10.69, 6.06, 0.526], [3.531, 3.485, 2.881], [5.068, 3.891, 7.0], [6.932, 0.973, 5.785], [8.663, 1.233, 10.173], [5.565, 9.684, 7.048], [3.018, 4.437, 0.29], [8.181, 6.79, 6.714], [5.658, 9.174, 4.587], [0.305, 3.254, 9.96], [1.001, 1.239, 1.251], [3.787, 0.164, 3.32], [9.0, 9.201, 9.726], [0.492, 0.236, 9.51], [5.227, 2.256, 4.463], [9.122, 1.567, 1.883], [3.292, 2.283, 9.267], [6.033, 2.082, 0.593], [0.337, 3.455, 2.759], [5.559, 4.602, 9.425], [8.879, 1.169, 7.656], [0.426, 9.004, 0.557], [8.217, 9.356, 7.231], [7.104, 7.278, 4.039], [1.566, 1.689, 4.447], [5.426, 7.053, 6.703]], "Sc": [[10.425, 1.809, 8.653], [10.486, 1.589, 3.325], [9.348, 7.836, 8.097], [2.094, 2.652, 0.181], [9.996, 4.956, 9.689], [7.625, 10.651, 8.843], [8.867, 0.255, 5.904], [4.802, 1.098, 10.056]], "Zr": [[9.222, 5.259, 5.919], [5.057, 1.817, 2.458], [3.834, 5.783, 9.669], [3.126, 3.08, 7.463], [10.5, 5.398, 2.424], [7.222, 2.751, 4.737], [2.226, 10.509, 2.022], [7.926, 2.718, 0.874], [4.708, 8.554, 0.17], [5.064, 0.382, 5.265], [9.959, 0.104, 0.629], [3.901, 8.616, 7.219], [1.889, 3.663, 4.112], [6.976, 8.283, 5.976], [7.063, 9.106, 2.842], [3.622, 5.388, 2.059], [3.82, 8.403, 3.896], [1.536, 9.152, 9.492], [4.722, 5.489, 5.65], [9.356, 7.829, 0.618], [6.961, 5.716, 10.551], [7.136, 5.579, 2.956], [6.698, 3.368, 8.148], [1.368, 6.072, 6.653], [10.544, 8.718, 4.119], [1.836, 0.437, 6.184]]}}, "run_times": ["melt and quench on the learned potential PET-MAD-S 1.6 (with VASP's single points, to correct its pressure), 6 runs (98 atoms): 5,290 to 10,098 s each on 4 vCPUs (AMD EPYC).", "r²SCAN+rVV10 relaxation in VASP, 6 runs (98 atoms): 336 to 1,782 s each on 16 vCPUs (AMD EPYC, Intel Xeon).", "r²SCAN response to a field in VASP, 4 runs (98 atoms): 948 to 4,786 s each on 16 vCPUs (AMD EPYC, Intel Xeon).", "r²SCAN+rVV10 force constants in VASP, 4 runs (98 atoms): 474 to 1,295 s each on 16 vCPUs (AMD EPYC, Intel Xeon).", "r²SCAN+rVV10 elastic constants in VASP, 6 runs (98 atoms): 671 to 2,297 s each on 16 vCPUs (AMD EPYC, Intel Xeon).", "HSE06 levels in VASP, 4 runs (98 atoms): 166 to 334 s each on 16 vCPUs (AMD EPYC, Intel Xeon).", "r²SCAN optical spectrum in VASP, 4 runs (98 atoms): 594 to 1,259 s each on 16 vCPUs (AMD EPYC, Intel Xeon)."]}